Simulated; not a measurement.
{"formula": "GeOSe", "space_group": "P2_1/c", "property": "large polarons", "method": {"name": "r²SCAN+rVV10, by Fröhlich's model and Feynman's solution of it, from the band masses, the Born charges and the vibrations at Γ, with the response to a field in r²SCAN", "program": "dft", "known_error": "In our tests on six simple semiconductors and halides, the electrons' coupling lay within 20% of the value that follows from measurements in five (listed by Devreese, arXiv:cond-mat/0004497) and was half of it in CuCl (whose measured phonon we took from memory), and holes, edges of d or f bands and compounds of Pb, Bi or Po weren't tested."}, "notes": ["Spin–orbit coupling is left out. Where an edge is made of the levels of Se, other than s levels, it can change that carrier's mass severalfold, and the other values change with the mass.", "Masses are in electron masses, at the polar phonons' energy from each band edge, and α is the Fröhlich coupling. The model leaves out short-range forces, which can trap a carrier whatever its α.", "Here k is in the reciprocal vectors of the cell that is given.", "The remaining notes are on the crystal's structure and ground state.", "The gap in r²SCAN+rVV10 is typically 20 to 30% too narrow, by our tests."], "caution": "The crystal's structure or ground state is in some doubt; see the notes after the results.", "structure": {"cell": {"a": 7.52, "b": 4.986, "c": 7.128, "beta": 102.85}, "sites": [["Ge", "4e", 0.139, 0.1841, 0.2831], ["O", "4e", 0.0664, 0.6471, 0.7185], ["Se", "4e", 0.3357, 0.1806, 0.5893]], "relaxed_in": "r²SCAN+rVV10", "starting_structure": "a calculated one from the Alexandria database"}, "values": {"electron_frohlich_coupling": 0.821, "electron_polaron_binding_meV": 40, "electron_polaron_mass_m_e": 0.4, "hole_frohlich_coupling": 2.15, "hole_polaron_binding_meV": 106, "hole_polaron_mass_m_e": 5.3, "mean_longitudinal_polar_phonon_meV": 47}, "ground_state": {"method": "r²SCAN+rVV10", "program": "dft", "energy_above_hull_meV_per_atom": 104, "magnetic_order": "none"}, "notes_on_the_results": {"notes": ["ε∞ is 4.65 and ε₀ is 7.42, and 1/ε∞ − 1/ε₀, as a mean over directions, is 0.0758. The longitudinal polar modes that screen most lie between 25 and 112 meV. One mean stands for them only roughly.", "Electrons, at Γ: the conductivity mass is 0.33, and α uses ⟨√m⟩² = 0.38. Summed over the polar modes, α is 0.82, and with a mean phonon of 48 meV the length √(ħ/2mω) is 14.5 Å. The polaron is bound by 40.1 meV, and its mass is 0.40. With the band's anisotropy, the coupling adds to the polaron's mass, to first order, as α = 1.02 would in a round band. By direction and band, the masses run from about 0.17 to 1.3 or more, so one mass stands for them only roughly.", "Holes, at a point near k = (0.1, 0, 0.1): the conductivity mass is 3.1, and α uses ⟨√m⟩² = 2.7. Summed over the polar modes, α is 2.15, and with a mean phonon of 48 meV the length √(ħ/2mω) is 5.4 Å. The polaron is bound by 106 meV, and its mass is 5.3. With the band's anisotropy, the coupling adds to the polaron's mass, to first order, as α = 2.68 would in a round band. By direction and band, the masses run from about 1.5 to 11 or more, so one mass stands for them only roughly. So heavy a carrier, with so short a length, may really be a small polaron, which this model doesn't describe. The band is no ellipsoid, and by a rough estimate its warping could change the polaron's mass by a tenth to a fifth. At Γ the valence bands are within 0.02 eV of this edge, so these carriers' values are rough.", "Each band within 0.12 eV of an edge is calculated out to 0.4 Å⁻¹ from it, and interpolated smoothly between the calculated directions. The conductivity mass is from the carriers' mean squared speed in those bands, by Boltzmann's weights. Their kT is set to two fifths of the phonons' energy, so that a parabolic band's current would be carried at that energy.", "For the coupling and the range of masses, a band is taken as a parabola in each direction, which understates α and the polaron's mass where it flattens further out. Where it doesn't reach the phonons' energy, the parabola is fitted where it comes nearest to that, and is rough. In the coupling, a split-off band counts by its Boltzmann factor at 300 K, or is left out if it's over 0.04 eV away and flat in some direction. A polaron's mass is the conductivity mass times the factor that Feynman's whole solution gives for the ellipsoid that best fits its band.", "The remaining notes are on the crystal's structure and ground state.", "The crystal's relaxation moved far from the starting structure."]}, "run_times": {"this_property": ["r²SCAN+rVV10 finite-difference Γ-point phonons with their ground state (12 atoms, 54 k-points): 1.7 min on 16 vCPUs (AMD EPYC).", "r²SCAN DFPT permittivity and Born charges with their ground state (12 atoms, 54 k-points, further k-points of its own for the field's response): 37 s on 16 vCPUs (AMD EPYC).", "r²SCAN+rVV10 single point with band energies, 2 runs (12 atoms, 36 k-points): 11 s (bands at 105 k-points) and 14 s (bands at 197 k-points) on 16 vCPUs (AMD EPYC).", "r²SCAN+rVV10 single point with band energies (12 atoms, 36 k-points, bands at 1 k-point): 8 s on 4 vCPUs (AMD EPYC).", "Together these used 45 vCPU-minutes."]}}